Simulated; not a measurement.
{"formula": "Cu2HgSnSeS3", "space_group": "Cm", "property": "doping limits", "method": {"name": "r²SCAN supercells of the charged native defects, at one k-point, corrected for their size, and set against HSE06's band edges", "program": "VASP 6.6.1, with our DFT code for the band edges and the permittivity, and pydefect 0.10.1 for the correction", "known_error": "Where two crystals' limits differed by 0.75 eV or more, the one with the lower value had reached the higher measured carrier density in 26 of 26 p-type pairs, mostly against three oxides, and 36 of 47 n-type ones, and in wide gaps the limits can be too hopeful by 0.7 eV or more."}, "notes": ["A limit is the Fermi level at which the first of these native defects costs nothing, and says nothing of whether a dopant dissolves or is shallow.", "The remaining notes are on the crystal's structure and ground state.", "r²SCAN puts Cu's and Ag's filled d levels too high, so such a compound's gap is typically 0.6 to 1.1 eV too narrow, and can close."], "values": {"host_band_gap_eV": 0.62, "p_type_limit_above_valence_band_eV": 0.18, "n_type_limit_below_conduction_band_eV": -0.16, "growth_for_these_limits": "the best for each doping"}, "structure": {"cell": {"a": 7.993, "b": 7.996, "c": 6.811, "beta": 125.59}, "sites": [["Cu", "4b", 0, 0.2354, 0], ["Hg", "2a", 0.4927, 0, 0.4815], ["Sn", "2a", 0.9855, 0, 0.4834], ["Se", "2a", 0.3779, 0, 0.7762], ["S", "2a", 0.8892, 0, 0.7654], ["S", "4b", 0.351, 0.2607, 0.2053]], "relaxed_in": "r²SCAN", "starting_structure": "a calculated one from the Open Quantum Materials Database"}, "ground_state": {"method": "r²SCAN", "program": "our DFT code", "energy_above_hull_meV_per_atom": 26, "magnetic_order": "none"}, "notes_on_the_results": {"notes": ["The limits are from vacancies of Cu, Hg, Sn, Se and S; interstitial Cu, Hg, Sn, Se and S; the antisites S on Cu, S on Hg, S on Sn, Se on Cu, Se on Hg, Se on Sn, Cu on S, Cu on Se, Hg on S, Hg on Se, Hg on Cu, Sn on Cu, Sn on Hg, Cu on Hg, Cu on Sn, Hg on Sn, Sn on S and Sn on Se. Net charges are in brackets, with any spin. With its electrons paired, each is taken at its usual charges, or, if it has none, at growing charges of both signs, up to one that is too great for it, and beyond 4 only as far as its ions' full charges lead. Unpaired electrons are tried where one of those states has a level for them. A listed state needn't be the defect's stable one anywhere in the gap, and at a high charge may include carriers that the host traps beside it. The supercell has 48 atoms, and its images lie 10.5 Å apart. There, at one mean-value k-point, away from Γ, VASP relaxed 120 defect structures with PBEsol, and then, with r²SCAN, each defect's best at each charge that it held. A relaxation stops, often at its first step in the second functional, once it is predicted to gain under 4 meV more in the first or 8 meV in the second, and that gain is counted. One that runs out of steps may have up to 50 meV left. The size correction (after Kumagai and Oba) uses a static permittivity of 14.2 to 17.0 by axis, from our DFT code's perturbation theory with r²SCAN. That functional gives this crystal next to no gap, so the permittivity is a rough one, from a coarse k-mesh that avoids the points of high symmetry.", "Aligned by the mean electrostatic potential, HSE06's valence-band top lies 0.58 eV below r²SCAN's, and its conduction-band bottom 0.01 eV above r²SCAN's, whose gap is 0.04 eV with the supercell's settings. Since its bands meet or nearly do, r²SCAN's edges needn't be the same states as HSE06's, so whatever rests on them is rough. Spin–orbit coupling is left out, and may narrow that gap by up to a few tenths of an eV. The chemical potentials are bounded by the crystal's competing phases, calculated in our DFT code with r²SCAN at 0 K. Any lower form of its own formula is ignored. These energies put the crystal 26 meV per atom above its competing phases of other formulas, which is within the functional's error, so it is taken as level with them, which narrows the chemical potentials' range or fixes them.", "p-type limit: 0.18 eV, counted from the valence-band top into the gap. With the Fermi level there, Hg on Cu (+) costs nothing. By HSE06's edges that is too near the edge to tell whether p-type doping is hindered. This is with chemical potentials, counted from the elements at 0 K, of −0.33 eV for Cu, −0.08 eV for Hg, −0.47 eV for Sn, −0.44 eV for Se and −0.50 eV for S, in equilibrium with solid HgSe from the Materials Project, solid SnS from the Materials Project, solid Cu₃SnS₄ from Alexandria, solid Sn₂S₃ from the Materials Project and solid SnSe from the Materials Project. The limit depends on how stable solid Cu₃SnS₄ really is, for which only a predicted structure was used.", "In that growth, with the Fermi level at the valence-band top, the formation energies, in the order in which the donors would pin it, are −0.18 eV for Hg on Cu (+), −0.15 eV for Sn on Hg (2+), 0.13 eV for Sn on Cu (3+), 0.45 eV for Sn on Cu (2+, spin 1/2), 0.26 eV for Sn on Hg (+, spin 1/2), 1.32 eV for Hg on S (2+), 1.42 eV for interstitial Hg (2+), 0.74 eV for Hg on S (+, spin 1/2), 0.76 eV for Sn on Cu (+), 0.76 eV for interstitial Cu (+), 1.53 eV for Hg on Se (2+), 3.53 eV for interstitial Sn (4+), 2.82 eV for interstitial Sn (3+, spin 1/2), 1.21 eV for Cu on S (+), 2.49 eV for interstitial Sn (2+), 1.26 eV for Hg on Se (+, spin 1/2), 2.21 eV for Se on Cu (+), 2.73 eV for Cu on Se (+) and 3.12 eV for interstitial Sn (+, spin 1/2). Where a defect costs more at a greater charge, by these energies it never takes that charge with the Fermi level in the gap. Hg on Cu (+) has 3 S at 2.56 Å and 1 Se at 2.67 Å, where Cu had 3 S at 2.30 Å and 1 Se at 2.45 Å.", "n-type limit: −0.16 eV, counted from the conduction-band bottom into the gap, and so inside the band. Only with the Fermi level there would Cu on Hg (−) cost nothing. By HSE06's edges that is too near the edge to tell whether n-type doping is hindered. This is with chemical potentials, counted from the elements at 0 K, of −0.33 eV for Cu, 0.00 eV for Hg, −0.47 eV for Sn, −0.52 eV for Se and −0.50 eV for S, in equilibrium with elemental Hg, solid HgSe from the Materials Project, solid SnS from the Materials Project, solid Cu₃SnS₄ from Alexandria and solid Sn₂S₃ from the Materials Project. The limit depends on how stable solid Cu₃SnS₄ really is, for which only a predicted structure was used.", "In that growth, with the Fermi level at the conduction-band bottom, the formation energies, in the order in which the acceptors would pin it, are 0.16 eV for Cu on Hg (−), 0.24 eV for the Cu vacancy (−), 0.92 eV for the Hg vacancy (2−), 1.04 eV for Hg on Sn (2−), 1.95 eV for Cu on Sn (3−), 1.30 eV for Cu on Sn (2−, spin 1/2), 1.31 eV for the Se vacancy (2−), 1.55 eV for the S vacancy (2−), 3.68 eV for the Sn vacancy (4−), 3.99 eV for Hg on Se (4−), 3.03 eV for Cu on S (3−), 4.48 eV for Hg on S (4−), 3.37 eV for Cu on Se (3−), 3.55 eV for Hg on S (3−, spin 1/2), 3.59 eV for the Sn vacancy (3−, spin 1/2), 2.43 eV for Hg on Se (2−), 2.51 eV for Hg on S (2−), 3.13 eV for Sn on Se (2−), 3.16 eV for Cu on S (2−, spin 1/2), 3.25 eV for interstitial S (2−), 3.27 eV for Sn on S (2−), 1.68 eV for Hg on Se (−, spin 1/2), 1.72 eV for Hg on S (−, spin 1/2), 1.76 eV for the S vacancy (−, spin 1/2), 4.09 eV for interstitial Se (2−), 2.13 eV for Cu on Se (−), 2.17 eV for Sn on Se (−, spin 1/2), 2.36 eV for Sn on S (−, spin 1/2) and 3.27 eV for Cu on S (−). Where a defect costs more at a greater charge, by these energies it never takes that charge with the Fermi level in the gap. For interstitial S (3−) there is only a rough estimate from PBEsol, by which it would pin the Fermi level later. Cu on Hg (−) has 3 S at 2.31 to 2.36 Å and 1 Se at 2.48 Å, where Hg had 3 S at 2.58 Å and 1 Se at 2.65 Å.", "The S vacancy (2+), the S vacancy (+), the Se vacancy (2+), the Se vacancy (+), S on Cu (3+), S on Cu (+), S on Cu (2+), S on Hg (4+), S on Hg (2+), S on Hg (3+), S on Hg (+), S on Sn (2+), S on Sn (+), Se on Cu (3+), Se on Cu (2+), Se on Hg (4+), Se on Hg (2+), Se on Hg (3+), Se on Hg (+), Se on Sn (2+), Se on Sn (+), Cu on S (3+), Cu on S (2+), Cu on Se (3+), Cu on Se (2+), Hg on S (4+), Hg on S (3+), Hg on Se (4+) and Hg on Se (3+) are left out, since each doesn't hold that charge here, and takes electrons from the valence band or from distant atoms. Interstitial Se (−) is left out, since it doesn't hold that charge here, and gives electrons to the conduction band or to distant atoms. Whether a defect holds a charge was tested only in PBEsol or r²SCAN, so a state that is left out might be held with the Fermi level between r²SCAN's band edge and HSE06's. The p-type limit lies beyond r²SCAN's own band edge, so such a state could pin the Fermi level sooner. A hole or an electron in a wide orbital that is made of a band's own states is taken to move with that band's edge from r²SCAN to HSE06. The formation energies above include that change, which is 1.15 eV for interstitial Sn (4+), 0.58 eV for interstitial Sn (3+, spin 1/2), 1.15 eV for Cu on Se (+), 1.15 eV for Hg on S (2+), 1.15 eV for Hg on Se (2+), 0.58 eV for Hg on Se (+, spin 1/2), 0.58 eV for the S vacancy (−, spin 1/2), 0.58 eV for the Sn vacancy (3−, spin 1/2), 1.15 eV for Cu on S (−), 0.58 eV for Cu on S (2−, spin 1/2), 0.01 eV for Hg on S (2−), 0.01 eV for Hg on S (−, spin 1/2), 0.01 eV for Hg on Se (2−), 0.01 eV for Sn on S (2−) and 0.01 eV for Sn on Se (2−)."]}, "run_times": {"this_property": ["Our DFT code, r²SCAN single point (8 atoms, 60 k-points): 6 s on 4 vCPUs (AMD EPYC).", "Our DFT code, HSE06 single point with band energies, 2 runs (8 atoms, 80 k-points): 1.7 min (bands at 5 k-points) and 2.6 min (bands at 2 k-points) on 16 vCPUs (Intel Xeon).", "Our DFT code, HSE06 single point (8 atoms, 80 k-points): 80 s on 16 vCPUs (Intel Xeon).", "Our DFT code, r²SCAN single point with band energies (8 atoms, 5×5×5 k-mesh, bands at 4 k-points): 12 s on 4 vCPUs (AMD EPYC).", "Our DFT code, r²SCAN DFPT permittivity and Born charges with their ground state (8 atoms, 48 k-points): 3.1 min on 16 vCPUs (Intel Xeon).", "Our DFT code, r²SCAN DFPT Γ-point phonons with their ground state (8 atoms, 48 k-points): 11 min on 16 vCPUs (Intel Xeon).", "pydefect, finite-size charge corrections, 169 runs: 1 to 3 s each on 4 vCPUs (AMD EPYC), summing to 5.7 min.", "Its runs, timed or not, include those on the perfect crystal, and any on an element, but not those behind its hull of competing phases."]}}